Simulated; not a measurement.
{"material": "amorphous SiO₂/largely crystalline HfO₂ with an oxide layer of 75% Nb and 25% Al", "family": "dipole layers between amorphous silica and largely crystalline hafnia", "design": {"dopant": "Nb", "codopant": "Al", "share": 25}, "added_cations_1e14_per_cm2": {"Al": 1.81, "Nb": 5.44}, "method": "Learned potentials made this structure. NEP89 quenched the two films, and PET-MAD relaxed them, and then, with every mass set to 25 u, melted the middle of the stack at 5000 K, held it at 3200 K for 4.5 ps, cooled it to 1400 K in 9 ps and then to 100 K, and relaxed it. r²SCAN at 500 eV (PAW, Γ point, dipole correction) then relaxed it for up to 12 steps, towards 0.12 eV/Å. Atoms tagged 0 stayed where the potentials put them, and those tagged 2 moved as one body. The undoped stacks' and crystalline oxides' values were calculated beforehand in the DFT code, with the same PAW files. A threshold shift is the vacuum step of a blank, which is the same stack with a layer of HfO₂, less this stack's.", "check_against_measurements": "This method missed its check: for six elements, differences between mean shifts were 0.32 V off, where 0.25 was allowed and predicting no change gives 0.44. That supports a large change's direction, and not its size. The other quantities are unchecked. Measured with Al alone, in other stacks: +40 mV for each 10¹⁴/cm² (Suarez-Segovia et al., IEEE Electron Device Letters), and +0.12 V for 0.56 nm of its oxide (Zheng et al., IEEE Transactions on Electron Devices, 2022). No measured shift was compared for Nb.", "limits": "There is no silicon channel, gate metal or fixed charge, and the layer was put at the interface by hand. The potentials have no explicit long-range electrostatics. PET-MAD's energies favour large dipoles more than r²SCAN's do, so it probably exaggerates differences between layers. The slab's free faces can set its gap. The melt's height is fixed by an assumed volume for each oxide, which the added thickness mostly repeats.", "note": "This is one small glass. Its step scatters from glass to glass by 0.6 to 1.2 V, depending on the layer, so only the mean of many is a prediction. A state's shares are as the DFT code divides it among the atoms, and another division would give other shares.", "zero_of_the_shifts": "The blank only adds HfO₂ to HfO₂, which should shift nothing, yet its vacuum step lies 0.26 ± 0.05 V from that of the stack with no layer, for an unknown cause. So the zero of these shifts is unsure by about that much, and those from the blank were mostly more negative than the measured ones. This layer's mean shift is negative from the blank and positive from the stack with no layer, so the calculation doesn't show which way it moves a threshold.", "threshold_shift_of_all_cells_V": {"mean": -0.023, "standard_error": 0.067, "cells": 127, "mean_from_the_stack_with_no_layer": 0.238}, "r2SCAN": {"vacuum_step_hafnia_less_silica_eV": -0.941, "slab_gap_eV": 2.926, "highest_filled_state_shares": {"Si": 0.0, "O": 0.95, "Hf": 0.05, "Nb": 0.0, "Al": 0.0}, "lowest_empty_state_shares": {"Si": 0.01, "O": 0.33, "Hf": 0.01, "Nb": 0.65, "Al": 0.0}, "threshold_shift_V": -0.972, "largest_force_left_eV_per_angstrom": 0.111, "dopants": {"Al": {"effective_coordination_number": 4.86, "oxygen_bond_angstrom": 1.853, "share_of_its_oxygens_on_Si": 0.3, "share_of_its_oxygens_on_Hf": 0.6}, "Nb": {"effective_coordination_number": 4.56, "oxygen_bond_angstrom": 1.909, "share_of_its_oxygens_on_Si": 0.27, "share_of_its_oxygens_on_Hf": 0.5}}, "Si_O_Si_bridges": 43, "oxygens_on_one_Si": 10, "O_O_bonds": 0}, "structure_from_the_learned_potentials": {"cell_angstrom": [10.5, 10.5, 30.0], "elements": "Si Si O O O O Si Si O Si Si Si O O Si O O O O O Si Si Si O Si Si O O Si Si O Si O O O O O Si Si O O O O O O O O O O O Si O Si O O O Si O O O Si O O O O O O O O Si Si O O O O O O O O Hf Hf O Hf Hf O O Hf O O Hf Hf O O O Hf O O O O O O O Hf O O Hf Hf Hf Hf O O Hf Hf O O O Hf Hf O O O O O O Hf O O Hf Hf O O O O Hf O O Hf O O O Hf O Hf O Nb Nb Al O O O O O O Al O O Nb O O O O O Nb Nb Nb O O O O O", "tags": "01010001011101111101010101100000111011110001101110110101101000011001101012222211222222211221121212121111111222211221222111212212121221111122111111111111111111111111111111", "positions_angstrom": [[0.085, 1.847, 6.524], [0.939, 7.982, 9.46], [5.733, 1.923, 9.187], [1.503, 3.874, 11.692], [9.48, 2.924, 5.893], [9.494, 8.159, 6.464], [8.336, 3.964, 6.52], [9.777, 0.921, 13.137], [6.788, 7.422, 6.234], [2.978, 3.247, 11.568], [6.905, 1.9, 10.337], [4.052, 1.77, 13.787], [6.843, 3.628, 5.945], [4.226, 6.804, 12.178], [4.777, 8.206, 11.523], [3.964, 4.3, 12.27], [7.015, 5.45, 12.784], [10.309, 7.47, 13.184], [8.656, 5.58, 6.416], [7.08, 6.997, 15.19], [0.212, 9.227, 6.815], [10.467, 3.414, 11.604], [4.4, 2.756, 8.792], [9.309, 4.234, 12.405], [8.275, 7.118, 6.896], [8.854, 6.889, 9.866], [0.905, 8.569, 10.976], [4.267, 8.167, 5.453], [3.259, 9.254, 6.203], [3.869, 7.798, 8.571], [1.657, 8.867, 6.092], [5.261, 3.991, 6.206], [6.265, 8.145, 12.192], [8.119, 5.58, 10.43], [0.642, 6.152, 15.722], [4.216, 2.88, 5.581], [3.788, 3.01, 14.825], [6.807, 0.874, 13.061], [3.497, 9.233, 13.857], [3.49, 3.142, 10.053], [1.594, 2.156, 5.975], [10.28, 0.24, 6.328], [2.362, 7.375, 8.999], [4.726, 8.113, 9.927], [7.154, 3.071, 18.596], [8.092, 7.309, 8.516], [8.348, 1.611, 9.652], [3.141, 1.886, 12.444], [7.046, 3.328, 11.14], [3.715, 9.208, 7.774], [7.88, 4.612, 11.693], [8.851, 8.021, 11.015], [5.203, 6.975, 6.132], [5.477, 5.886, 17.081], [8.313, 3.641, 8.1], [9.692, 9.95, 12.519], [10.087, 8.49, 11.979], [0.012, 2.103, 8.126], [10.414, 6.712, 9.412], [4.516, 6.73, 7.572], [3.172, 1.799, 6.252], [5.078, 5.465, 5.506], [3.427, 1.845, 7.863], [2.141, 5.826, 13.593], [10.057, 3.644, 10.07], [3.462, 0.288, 5.696], [4.916, 3.97, 7.819], [0.115, 0.983, 14.498], [6.641, 0.726, 11.435], [9.313, 2.744, 8.994], [3.594, 5.62, 13.08], [0.502, 9.185, 8.434], [2.976, 2.642, 20.918], [4.343, 4.332, 22.734], [1.867, 2.577, 24.492], [4.676, 6.082, 24.546], [9.925, 2.575, 24.547], [1.867, 6.079, 24.493], [7.069, 8.917, 16.748], [9.457, 6.285, 19.318], [3.233, 9.579, 23.019], [7.116, 9.58, 24.491], [5.821, 7.828, 24.121], [0.569, 4.324, 24.122], [4.343, 0.83, 22.735], [1.815, 7.83, 22.533], [0.568, 7.826, 24.12], [3.023, 6.098, 20.759], [0.522, 9.742, 20.356], [0.571, 0.825, 24.122], [8.484, 9.578, 23.019], [4.719, 5.649, 14.313], [0.443, 6.132, 20.761], [9.595, 0.826, 22.734], [4.243, 9.726, 19.143], [7.066, 7.825, 22.534], [3.19, 5.377, 16.69], [1.867, 9.577, 24.492], [8.207, 8.008, 18.912], [7.117, 6.081, 24.493], [0.296, 7.784, 18.835], [2.989, 9.604, 20.847], [4.39, 2.624, 19.4], [3.051, 0.94, 18.98], [8.247, 9.488, 20.928], [1.678, 7.883, 20.365], [1.596, 4.439, 20.43], [3.232, 6.081, 23.019], [5.818, 0.828, 24.121], [4.675, 9.578, 24.546], [7.113, 2.577, 24.491], [0.089, 1.21, 16.442], [9.633, 9.561, 18.859], [9.926, 6.076, 24.544], [1.816, 4.328, 22.536], [3.752, 0.28, 14.449], [8.482, 2.575, 23.02], [8.483, 6.076, 23.019], [4.673, 2.582, 24.547], [5.492, 0.875, 18.96], [8.324, 0.68, 18.982], [8.364, 5.907, 17.502], [9.593, 4.324, 22.735], [8.902, 4.372, 19.624], [3.233, 2.58, 23.019], [7.065, 0.828, 22.535], [1.129, 3.11, 16.293], [5.818, 4.33, 24.122], [9.354, 2.46, 19.197], [7.063, 4.33, 22.536], [7.9, 6.28, 20.811], [1.816, 0.83, 22.534], [9.594, 7.827, 22.732], [7.048, 4.162, 20.485], [5.79, 9.366, 20.44], [0.448, 2.723, 20.496], [6.884, 0.674, 20.441], [8.266, 1.496, 13.407], [4.344, 7.83, 22.732], [9.925, 9.576, 24.546], [1.614, 0.966, 20.361], [5.291, 4.658, 19.698], [4.122, 6.029, 18.814], [3.157, 7.86, 18.889], [7.067, 2.619, 16.826], [4.674, 4.301, 15.946], [1.116, 7.09, 14.243], [2.13, 8.555, 14.266], [6.341, 1.054, 16.205], [4.46, 9.589, 17.075], [10.453, 1.866, 12.014], [0.475, 4.95, 18.463], [5.624, 1.917, 13.47], [7.084, 8.033, 20.555], [6.608, 10.09, 13.999], [2.902, 4.234, 18.876], [1.336, 4.843, 16.818], [0.398, 1.208, 18.549], [8.257, 2.376, 20.931], [8.989, 2.364, 16.866], [4.762, 8.397, 14.563], [3.855, 9.336, 12.247], [5.767, 9.758, 15.787], [6.988, 7.061, 17.409], [6.174, 6.879, 13.663], [4.885, 3.097, 17.332], [5.774, 2.479, 20.848], [6.579, 3.935, 15.594], [10.008, 9.916, 16.941], [5.902, 7.207, 19.093]]}, "structure_after_r2SCAN": {"cell_angstrom": [10.5, 10.5, 30.0], "elements": "Si Si O O O O Si Si O Si Si Si O O Si O O O O O Si Si Si O Si Si O O Si Si O Si O O O O O Si Si O O O O O O O O O O O Si O Si O O O Si O O O Si O O O O O O O O Si Si O O O O O O O O Hf Hf O Hf Hf O O Hf O O Hf Hf O O O Hf O O O O O O O Hf O O Hf Hf Hf Hf O O Hf Hf O O O Hf Hf O O O O O O Hf O O Hf Hf O O O O Hf O O Hf O O O Hf O Hf O Nb Nb Al O O O O O O Al O O Nb O O O O O Nb Nb Nb O O O O O", "tags": "01010001011101111101010101100000111011110001101110110101101000011001101012222211222222211221121212121111111222211221222111212212121221111122111111111111111111111111111111", "positions_angstrom": [[0.085, 1.847, 6.524], [0.947, 7.993, 9.465], [5.733, 1.923, 9.187], [1.507, 3.943, 11.67], [9.48, 2.924, 5.893], [9.494, 8.159, 6.464], [8.336, 3.964, 6.52], [9.794, 0.974, 13.151], [6.788, 7.422, 6.234], [2.987, 3.324, 11.563], [6.902, 1.93, 10.34], [4.07, 1.876, 13.806], [6.843, 3.628, 5.945], [4.28, 6.89, 12.196], [4.803, 8.285, 11.512], [3.972, 4.398, 12.235], [7.039, 5.505, 12.804], [10.318, 7.511, 13.192], [8.656, 5.58, 6.416], [7.066, 7.142, 15.182], [0.212, 9.227, 6.815], [10.478, 3.449, 11.6], [4.4, 2.756, 8.792], [9.315, 4.26, 12.4], [8.275, 7.118, 6.896], [8.863, 6.92, 9.873], [0.93, 8.584, 10.978], [4.267, 8.167, 5.453], [3.259, 9.254, 6.203], [3.869, 7.798, 8.571], [1.657, 8.867, 6.092], [5.261, 3.991, 6.206], [6.292, 8.231, 12.177], [8.126, 5.62, 10.446], [0.709, 6.239, 15.749], [4.216, 2.88, 5.581], [3.809, 3.111, 14.851], [6.806, 0.951, 13.06], [3.505, 9.324, 13.842], [3.505, 3.168, 10.055], [1.594, 2.156, 5.975], [10.28, 0.24, 6.328], [2.362, 7.375, 8.999], [4.729, 8.14, 9.92], [7.15, 3.275, 18.626], [8.092, 7.309, 8.516], [8.347, 1.623, 9.667], [3.149, 1.988, 12.472], [7.045, 3.368, 11.135], [3.715, 9.208, 7.774], [7.882, 4.65, 11.704], [8.88, 8.073, 11.007], [5.203, 6.975, 6.132], [5.468, 6.042, 17.104], [8.313, 3.641, 8.1], [9.747, 9.996, 12.541], [10.114, 8.532, 11.984], [0.012, 2.103, 8.126], [10.42, 6.725, 9.424], [4.516, 6.73, 7.572], [3.172, 1.799, 6.252], [5.078, 5.465, 5.506], [3.427, 1.845, 7.863], [2.168, 5.92, 13.573], [10.057, 3.648, 10.066], [3.462, 0.288, 5.696], [4.916, 3.97, 7.819], [0.08, 1.081, 14.544], [6.614, 0.771, 11.444], [9.313, 2.744, 8.994], [3.623, 5.705, 13.073], [0.502, 9.185, 8.434], [2.937, 2.873, 20.935], [4.31, 4.557, 22.764], [1.834, 2.801, 24.522], [4.643, 6.306, 24.576], [9.893, 2.799, 24.577], [1.834, 6.304, 24.523], [7.071, 9.061, 16.776], [9.438, 6.493, 19.367], [3.2, 9.803, 23.049], [7.083, 9.805, 24.521], [5.788, 8.052, 24.151], [0.536, 4.549, 24.152], [4.31, 1.054, 22.765], [1.782, 8.054, 22.564], [0.535, 8.05, 24.151], [3.007, 6.297, 20.778], [0.497, 9.944, 20.438], [0.539, 1.05, 24.152], [8.451, 9.802, 23.049], [4.742, 5.728, 14.308], [0.416, 6.347, 20.813], [9.563, 1.051, 22.764], [4.21, 9.942, 19.15], [7.033, 8.05, 22.564], [3.202, 5.503, 16.65], [1.834, 9.802, 24.522], [8.169, 8.201, 18.954], [7.084, 6.305, 24.524], [0.264, 8.01, 18.896], [2.97, 9.823, 20.869], [4.35, 2.836, 19.421], [3.003, 1.143, 18.995], [8.216, 9.703, 20.95], [1.658, 8.101, 20.401], [1.563, 4.657, 20.459], [3.199, 6.306, 23.05], [5.785, 1.052, 24.152], [4.642, 9.803, 24.576], [7.08, 2.802, 24.521], [0.049, 1.334, 16.487], [9.598, 9.782, 18.937], [9.893, 6.3, 24.574], [1.783, 4.553, 22.566], [3.759, 0.374, 14.438], [8.45, 2.8, 23.05], [8.45, 6.301, 23.049], [4.64, 2.806, 24.577], [5.451, 1.094, 18.984], [8.261, 0.891, 19.011], [8.378, 6.109, 17.531], [9.56, 4.548, 22.765], [8.867, 4.585, 19.672], [3.2, 2.805, 23.049], [7.032, 1.052, 22.565], [1.12, 3.225, 16.423], [5.785, 4.554, 24.153], [9.307, 2.675, 19.222], [7.03, 4.554, 22.566], [7.865, 6.497, 20.849], [1.783, 1.055, 22.564], [9.561, 8.052, 22.762], [7.006, 4.372, 20.516], [5.764, 9.564, 20.431], [0.422, 2.944, 20.497], [6.84, 0.889, 20.472], [8.278, 1.551, 13.358], [4.311, 8.055, 22.763], [9.893, 9.8, 24.576], [1.579, 1.174, 20.393], [5.249, 4.84, 19.709], [4.115, 6.241, 18.843], [3.133, 8.065, 18.919], [7.024, 2.722, 16.88], [4.681, 4.438, 15.966], [1.139, 7.164, 14.249], [2.13, 8.652, 14.243], [6.292, 1.172, 16.199], [4.444, 9.746, 17.087], [10.5, 1.91, 12.039], [0.447, 5.166, 18.521], [5.639, 2.013, 13.469], [7.06, 8.244, 20.572], [6.602, 10.182, 14.014], [2.842, 4.454, 18.849], [1.362, 4.961, 16.908], [0.324, 1.339, 18.616], [8.22, 2.592, 20.956], [8.946, 2.484, 16.894], [4.754, 8.496, 14.569], [3.876, 9.412, 12.231], [5.757, 9.862, 15.792], [6.98, 7.227, 17.44], [6.189, 6.96, 13.648], [4.88, 3.239, 17.366], [5.737, 2.691, 20.868], [6.587, 4.054, 15.651], [9.93, 10.071, 16.999], [5.879, 7.38, 19.122]]}, "run_times": ["melt and quench of 2 cells with the learned potential PET-MAD, 64 runs (170 atoms): 2,141 to 6,332 s each on 4 vCPUs (AMD EPYC, Intel Xeon).", "r²SCAN relaxation, 128 runs (170 atoms): 119 to 1,205 s each on 16 vCPUs (AMD EPYC, Intel Xeon).", "HSE06 single point, 4 runs (170 atoms): 407 to 812 s each on 16 vCPUs (AMD EPYC)."]}